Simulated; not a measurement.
{"formula": "Co2Ge", "space_group": "Pnma", "property": "band gap", "method": {"name": "HSE06, without phonons or spin–orbit coupling", "program": "dft", "known_error": "In our tests HSE06 closed several narrow gaps, of up to 0.3 eV, and an optical one of 0.75 eV. A zero can also be false where the real crystal has a lower symmetry."}, "notes": ["The remaining notes are on the crystal's structure and ground state.", "r²SCAN puts the magnetic metals Cr, Fe and Co too low in energy beside many of their compounds, so one that has been made can seem unstable, most of all where that element is among its competing phases.", "r²SCAN can give a metal moments that are too large, or that the real one lacks, and can choose the wrong order."], "values": {"band_gap_eV": 0.0}, "measured": ["Measured on Co2Ge (hexagonal, P63/mmc): band gap 0 eV (metallic, no gap)."], "structure": {"cell": {"a": 4.988, "b": 3.819, "c": 7.144}, "sites": [["Co", "4c", 0.0365, 0.25, 0.2236], ["Co", "4c", 0.1743, 0.25, 0.5624], ["Ge", "4c", 0.2033, 0.25, 0.8954]], "relaxed_in": "r²SCAN", "starting_structure": "a calculated one from the Materials Project"}, "ground_state": {"method": "r²SCAN", "program": "dft", "energy_above_hull_meV_per_atom": 81, "band_gap_eV": 0.0, "magnetic_order": "ferromagnetic"}, "notes_on_the_results": {"notes": ["Neither spin has a gap at the Fermi level in HSE06."]}, "run_times": {"this_property": ["HSE06 single point with band energies (12 atoms, 108 k-points, bands at 9 k-points, spin-polarised): 28 min on 16 vCPUs (AMD EPYC).", "HSE06 single point (12 atoms, 108 k-points, spin-polarised): 7.7 min on 16 vCPUs (AMD EPYC).", "Together these used 9.5 vCPU-hours."]}}